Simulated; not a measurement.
{"formula": "Ca", "space_group": "Fm-3m", "property": "relaxed structure and ground state", "method": {"name": "HSEsol", "program": "dft", "in_general": "The crystal is relaxed with density functional theory in a plane-wave PAW code, using HSEsol, a hybrid of PBEsol with a quarter of exact exchange at short range, with spin. DFT starts from a learned potential's guess (PET-MAD or PET-OMat) where that lies near the starting structure, and from the starting structure too where the guess goes far. A few collinear magnetic orders are tried wherever a moment survives, and the relaxation keeps the starting symmetry unless such an order lowers it. All this is at 0 K, for perfectly ordered crystals, without zero-point energy, spin–orbit coupling, a Hubbard U or long-range dispersion forces. Here r²SCAN relaxes each crystal first and searches its magnetic orders. HSEsol then relaxes it again on a coarser k-mesh, and its energy is corrected to the usual mesh by the change that r²SCAN shows between the two. In HSE06, where we tested it, that leaves an error of about 2 meV per atom in an insulator, and up to 20 in a metal. Where both functionals give a crystal no moments and a gap of over 0.15 eV, and r²SCAN shows that the coarser mesh displaces its structure, that is corrected in the same way.", "caveats": ["HSEsol keeps HSE06's screening length, which HSE06's authors chose partly by its agreement with 13 solids' measured band gaps."]}, "notes": ["HSEsol began from r²SCAN's result, and ran on a coarser k-mesh. Its energy is corrected to the usual mesh by the change that r²SCAN shows between the two, which in a metal leaves it uncertain by 5 to 20 meV per atom."], "values": {"volume_Å3_per_atom": 42.55, "density_g_per_cm3": 1.56, "formation_energy_eV_per_atom": 0.0, "band_gap_eV": 0.0, "magnetic_order": "none"}, "structure": {"cell": {"a": 5.542}, "sites": [["Ca", "4a", 0, 0, 0]], "relaxed_in": "HSEsol", "starting_structure": "a measured one from the Crystallography Open Database", "before_relaxation": {"space_group": "Fm-3m", "cell": {"a": 5.588}, "sites": [["Ca", "4a", 0, 0, 0]]}}, "measured": ["Measured at 299 K: a = 5.588 Å (Bernstein and Smith, Acta Crystallographica, 1959; COD 9011033). The relaxed volume is 2.5% smaller."], "notes_on_the_results": {"notes": ["Relaxed Ca: space group Fm-3m, 1 atom in the primitive cell, 42.55 Å³ per atom, 1.56 g/cm³", "Neighbours: Ca has 12 Ca at 3.92 Å [cuboctahedron].", "Formation energy: 0.000 eV per atom, from fcc Ca (space group Fm-3m).", "Magnetism: no moments.", "r²SCAN had relaxed the crystal to 43.15 Å³ per atom.", "Band gap (HSEsol): none, so it is a metal."]}, "run_times": {"this_calculation": ["r²SCAN single point, 3 runs (1 atom): from 1 s (6×6×6 k-mesh, spin-polarised) to 1 s (1,024 k-points) on 4 vCPUs (AMD EPYC), summing to 3 s.", "r²SCAN relaxation, 3 runs (1 atom): from 4 s (17×17×17 k-mesh, 4 steps) to 5 s (13×13×13 k-mesh, spin-polarised, 2 steps) on 4 vCPUs (AMD EPYC), summing to 14 s.", "HSEsol relaxation (1 atom, 1,024 k-points, 4 steps): 67 s on 16 vCPUs (AMD EPYC).", "Together these used 19 vCPU-minutes."]}}